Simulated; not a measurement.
{"formula": "Fe6GaSi", "space_group": "P4/mmm", "property": "magnetocrystalline anisotropy and orbital moments", "method": {"name": "r²SCAN with spin–orbit coupling, in the projected form, by second variation, summed by tetrahedra, without the spins' canting", "program": "dft", "known_error": "On 20 ferromagnetic metals in our tests, given their measured structures and orders, it had the measured easy direction for 16 and the anisotropy constant within a factor of two for 10, but another order can reverse its sign. r²SCAN has no unique form for spins that can tilt. On 60 random magnets with small cells, in the DFT code but with smearing, older PAW data and coarser k-meshes, the spin–orbit part in its multicollinear form, which we trust less, differed from the projected form's by a median of 21%, and had the other sign for 6."}, "notes": ["The anisotropy is for 0 K, and includes the dipolar energy. We haven't tested the orbital moments against measurements.", "An element's sites are numbered as they come in the structure.", "The remaining notes are on the crystal's structure and ground state.", "r²SCAN puts the magnetic metals Cr, Fe and Co too low in energy beside many of their compounds, so one that has been made can seem unstable, most of all where that element is among its competing phases.", "r²SCAN can give a metal moments that are too large, or that the real one lacks, and can choose the wrong order."], "caution": "The crystal's structure or ground state is in some doubt; see the notes after the results.", "values": {"anisotropy_constant_MJ_per_m3": -0.1, "anisotropy_energy_meV_per_magnetic_atom": -0.0099, "easy_plane_at_right_angles_to": "c", "direction_is_clear_of_the_k_point_error": true, "field_that_turns_it_out_of_the_plane_T": 0.14, "spin_magnetisation_T": 1.81, "orbital_moments_μB": {"spins along c": {"Fe1": 0.043, "Fe2": 0.045, "Fe3": 0.058, "Si": -0.004}, "spins along a": {"Fe1": 0.044, "Fe2": 0.045, "Fe3": 0.066, "Si": -0.003}}}, "structure": {"cell": {"a": 4.197, "c": 5.332}, "sites": [["Fe", "1a", 0, 0, 0], ["Fe", "1d", 0.5, 0.5, 0.5], ["Fe", "4i", 0, 0.5, 0.2402], ["Ga", "1b", 0, 0, 0.5], ["Si", "1c", 0.5, 0.5, 0]], "relaxed_in": "r²SCAN", "starting_structure": "a calculated one from the Open Quantum Materials Database"}, "ground_state": {"method": "r²SCAN", "program": "dft", "energy_above_hull_meV_per_atom": 35, "magnetic_order": "ferromagnetic"}, "notes_on_the_results": {"notes": ["Spin–orbit coupling is added to the collinear state by second variation. In r²SCAN the spin moments within atomic spheres are Fe1 2.63, Fe2 2.72, Fe3 2.49, Ga −0.09, Si −0.09 μB.", "The spins lie in the plane at right angles to c. Along c they cost 0.0099 meV per magnetic atom more, so K = −0.102 MJ/m³, to within about 0.040 from the k-points and how they are summed.", "In meV per magnetic atom, the energy along a less that along c is made of −0.0164 from spin–orbit coupling in second variation with smearing, +0.0057 from removing the smearing and +0.0008 from the dipolar fields between the atoms (without a sample's shape). Half the change in each element's spin–orbit energy is Fe −0.0201, Ga +0.0025, Si +0.0012. That splits what two elements cause together equally between them, and would add up to the first part if second order were exact.", "Orbital moments are means over a site's atoms, projected on orthogonalised (Löwdin) atomic orbitals, in second variation, and positive where parallel to the atom's spin.", "As a magnet it has no easy axis, and so no magnetic hardness.", "The dipolar part is summed over the spin density of the run without spin–orbit coupling. It leaves out each atom's field on itself, taking an atom to be all the points that lie nearest to it.", "In its projected form, r²SCAN sees the spin density only along the direction that is being tested, so a tilt of the spins away from that direction has no exchange field. Symmetry lets the spins cant when they lie along some of these directions. The projected form leaves out the energy of that canting, which can exceed the whole anisotropy, and reverse its sign.", "The finest k-mesh has 4,536 points. The directions' energies are summed on it by tetrahedra, which have no smearing but converge more slowly with the k-mesh. The density, the spin and orbital moments and the elements' shares have a Gaussian smearing of 0.1 eV. The PAW data and the cutoff, of 561 eV, are the defaults of the DFT code.", "The remaining notes are on the crystal's structure and ground state.", "Another structure of this formula, one built by analogy with a form of Ni₆GaSi, in space group P4/mmm too but with its atoms arranged differently, lies 33 meV per atom below the crystal."]}, "run_times": {"this_property": ["r²SCAN single point (8 atoms, 567 k-points, spin-polarised): 22 s on 4 vCPUs (Intel Xeon).", "NumPy and SciPy, dipolar sum over the spin density: 4 s on 4 vCPUs (Intel Xeon).", "r²SCAN single point with force-theorem magnetic anisotropy, continued from the converged state (8 atoms, 567 k-points, 4,536-point k-mesh for the non-self-consistent bands, spin-polarised): 3.3 min on 4 vCPUs (Intel Xeon).", "Together these used 15 vCPU-minutes."]}}